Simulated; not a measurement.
{"formula": "La2MnSbO7", "space_group": "Imma", "property": "phonon spectrum", "method": {"name": "harmonic phonons by finite displacements in r²SCAN+U", "program": "Our DFT code for the forces and phonopy 4.13 for the dynamical matrices, with our own scripts for the force constants, their interpolation and the sums", "known_error": "In our tests of r²SCAN, 11 of 136 crystals with a measured structure had an imaginary mode, and in 7 crystals whose lowest mode was at 20i to 73i cm⁻¹, VASP's lay within 9 cm⁻¹ of it. Those tests had phonopy's usual interpolation, and not this one, which hasn't been tested against measurement. It's least sure for the softest sound waves, which it can make too stiff or too soft, above all in layers, chains or molecules."}, "notes": ["The force constants are from frozen waves at 5 distinct wavevectors, on a superlattice that is at least 14 Å across.", "The zone's boundary is listed only where a wave doubles the cell.", "A negative frequency is an imaginary one.", "Wavevectors q are in the reciprocal axes of the conventional cell.", "The values leave out spin–orbit coupling.", "The remaining notes are on the crystal's structure and ground state.", "In our tests on oxides, the gap in r²SCAN with a U missed measured ones by 0.5 eV on average, and was about as often too wide as too narrow.", "r²SCAN+U can choose the wrong magnetic order, or give one to a crystal that really has none."], "caution": "Some of these results are doubtful; see the notes after them.", "structure": {"cell": {"a": 7.314, "b": 7.611, "c": 10.661}, "sites": [["La", "4a", 0, 0, 0], ["La", "4c", 0.25, 0.25, 0.25], ["Mn", "4d", 0.25, 0.25, 0.75], ["Sb", "4b", 0, 0, 0.5], ["O", "4e", 0, 0.25, 0.1223], ["O", "4e", 0, 0.25, 0.4304], ["O", "4e", 0, 0.25, 0.822], ["O", "16j", 0.1986, 0.0387, 0.6237]], "relaxed_in": "r²SCAN+U (U = 1.7 eV on Mn)", "starting_structure": "a guess, made by putting other elements into another crystal's structure, and relaxing or resizing it with learned potentials"}, "values": {"has_imaginary_modes": true, "most_imaginary_frequency_cm-1": -159, "most_imaginary_at": "q = (0, 0, 1)", "highest_frequency_cm-1": 709, "optical_frequencies_at_gamma_cm-1": [-36, 23, 65, 75, 89, 102, 106, 114, 125, 137, 150, 154, 155, 189, 189, 191, 208, 213, 225, 226, 231, 235, 261, 274, 275, 275, 279, 285, 286, 290, 291, 303, 314, 321, 341, 366, 368, 371, 373, 383, 395, 395, 398, 399, 404, 412, 420, 444, 454, 471, 480, 491, 531, 536, 536, 567, 578, 596, 616, 622, 648, 670, 700], "frequencies_at_zone_boundary_cm-1": {"q = (0, 0, 1)": [-159, 43, 82, 88, 96, 98, 99, 119, 124, 132, 141, 142, 147, 171, 177, 179, 183, 184, 193, 214, 215, 217, 231, 239, 240, 240, 243, 250, 255, 271, 276, 284, 291, 314, 322, 323, 324, 343, 345, 364, 370, 376, 389, 399, 403, 405, 408, 409, 411, 448, 463, 493, 512, 512, 524, 532, 534, 535, 536, 557, 574, 639, 654, 656, 657, 709], "q = (0, 1/2, 1/2)": [-64, 50, 69, 72, 84, 85, 91, 103, 108, 110, 137, 143, 150, 158, 166, 172, 176, 183, 186, 196, 213, 214, 231, 237, 241, 254, 254, 255, 272, 274, 283, 291, 295, 302, 322, 341, 354, 359, 363, 365, 368, 377, 386, 386, 402, 402, 403, 408, 425, 448, 452, 462, 503, 519, 522, 526, 527, 547, 554, 561, 615, 617, 618, 635, 696, 701], "q = (1/2, 0, 1/2)": [-31, 15, 71, 73, 82, 93, 105, 115, 131, 133, 146, 147, 154, 155, 163, 178, 180, 193, 198, 204, 208, 209, 223, 223, 242, 245, 253, 260, 261, 264, 280, 294, 294, 310, 313, 315, 332, 346, 361, 367, 379, 379, 386, 386, 395, 398, 399, 414, 427, 431, 472, 488, 492, 513, 518, 523, 529, 535, 562, 583, 594, 608, 645, 665, 670, 704], "q = (1/2, 1/2, 0)": [-14, -14, 65, 65, 89, 89, 113, 113, 126, 126, 139, 139, 145, 145, 178, 178, 187, 187, 200, 200, 211, 211, 223, 223, 228, 228, 248, 248, 269, 269, 294, 294, 309, 309, 322, 322, 354, 354, 362, 362, 373, 373, 384, 384, 399, 399, 404, 404, 429, 429, 488, 488, 499, 499, 523, 523, 536, 536, 565, 565, 611, 611, 636, 636, 698, 698]}, "dispersion_cm-1": {"(ζ, 0, 0)": {"ζ = 0": [-36, 0, 0, 0, 23, 65, 75, 89, 102, 106, 114, 125, 137, 150, 154, 155, 189, 189, 191, 208, 213, 225, 226, 231, 235, 261, 274, 275, 275, 279, 285, 286, 290, 291, 303, 314, 321, 341, 366, 368, 371, 373, 383, 395, 395, 398, 399, 404, 412, 420, 444, 454, 471, 480, 491, 531, 536, 536, 567, 578, 596, 616, 622, 648, 670, 700], "ζ = 1/2*": [-118, 37, 71, 75, 80, 99, 99, 123, 133, 136, 140, 140, 147, 148, 165, 182, 193, 193, 208, 208, 209, 220, 220, 234, 235, 235, 251, 256, 261, 263, 283, 284, 302, 314, 315, 320, 330, 332, 359, 369, 377, 386, 387, 391, 393, 394, 405, 411, 428, 430, 479, 486, 500, 505, 506, 524, 527, 532, 556, 570, 607, 632, 642, 644, 672, 705], "ζ = 1": [-159, 43, 82, 88, 96, 98, 99, 119, 124, 132, 141, 142, 147, 171, 177, 179, 183, 184, 193, 214, 215, 217, 231, 239, 240, 240, 243, 250, 255, 271, 276, 284, 291, 314, 322, 323, 324, 343, 345, 364, 370, 376, 389, 399, 403, 405, 408, 409, 411, 448, 463, 493, 512, 512, 524, 532, 534, 535, 536, 557, 574, 639, 654, 656, 657, 709]}, "(0, ζ, 0)": {"ζ = 0": [-36, 0, 0, 0, 23, 65, 75, 89, 102, 106, 114, 125, 137, 150, 154, 155, 189, 189, 191, 208, 213, 225, 226, 231, 235, 261, 274, 275, 275, 279, 285, 286, 290, 291, 303, 314, 321, 341, 366, 368, 371, 373, 383, 395, 395, 398, 399, 404, 412, 420, 444, 454, 471, 480, 491, 531, 536, 536, 567, 578, 596, 616, 622, 648, 670, 700], "ζ = 1/2*": [-71, 14, 72, 77, 79, 80, 85, 106, 114, 120, 139, 140, 140, 156, 175, 179, 180, 181, 181, 186, 207, 226, 231, 232, 243, 246, 253, 258, 268, 282, 284, 289, 291, 303, 325, 332, 357, 362, 364, 368, 368, 388, 389, 393, 395, 398, 403, 405, 419, 449, 451, 470, 478, 499, 529, 529, 536, 546, 563, 579, 588, 601, 628, 643, 695, 701], "ζ = 1": [-159, 43, 82, 88, 96, 98, 99, 119, 124, 132, 141, 142, 147, 171, 177, 179, 183, 184, 193, 214, 215, 217, 231, 239, 240, 240, 243, 250, 255, 271, 276, 284, 291, 314, 322, 323, 324, 343, 345, 364, 370, 376, 389, 399, 403, 405, 408, 409, 411, 448, 463, 493, 512, 512, 524, 532, 534, 535, 536, 557, 574, 639, 654, 656, 657, 709]}, "(0, 0, ζ)": {"ζ = 0": [-36, 0, 0, 0, 23, 65, 75, 89, 102, 106, 114, 125, 137, 150, 154, 155, 189, 189, 191, 208, 213, 225, 226, 231, 235, 261, 274, 275, 275, 279, 285, 286, 290, 291, 303, 314, 321, 341, 366, 368, 371, 373, 383, 395, 395, 398, 399, 404, 412, 420, 444, 454, 471, 480, 491, 531, 536, 536, 567, 578, 596, 616, 622, 648, 670, 700], "ζ = 1/2*": [-70, 36, 57, 75, 82, 90, 96, 100, 112, 133, 135, 146, 147, 155, 162, 169, 173, 182, 199, 201, 208, 224, 229, 232, 233, 260, 263, 266, 267, 272, 274, 296, 300, 304, 304, 309, 313, 354, 357, 362, 372, 386, 387, 396, 398, 399, 406, 413, 426, 438, 455, 457, 482, 489, 498, 529, 533, 543, 557, 577, 601, 605, 643, 645, 670, 706], "ζ = 1": [-159, 43, 82, 88, 96, 98, 99, 119, 124, 132, 141, 142, 147, 171, 177, 179, 183, 184, 193, 214, 215, 217, 231, 239, 240, 240, 243, 250, 255, 271, 276, 284, 291, 314, 322, 323, 324, 343, 345, 364, 370, 376, 389, 399, 403, 405, 408, 409, 411, 448, 463, 493, 512, 512, 524, 532, 534, 535, 536, 557, 574, 639, 654, 656, 657, 709]}}, "density_of_states": {"bin_width_cm-1": 40, "percent_of_modes": [1, 4, 7, 8, 8, 9, 8, 7, 6, 11, 6, 3, 5, 6, 3, 3, 2, 2], "percent_imaginary": 1.3}, "mean_frequency_cm-1": null, "zero_point_energy_meV_per_atom": null, "vibrational_entropy_J_per_K_mol_atoms": null, "isochoric_heat_capacity_J_per_K_mol_atoms": null}, "ground_state": {"method": "r²SCAN+U", "program": "our DFT code", "energy_above_hull_meV_per_atom": 28, "magnetic_order": "ferromagnetic", "kind_of_order_is_decided_in_this_method": false}, "notes_on_the_results": {"notes": ["For the interpolation, each force constant is shared among its pair's periodic images, with weights that fall as the seventh power of their distance, and the shares are then adjusted to meet Born and Huang's conditions of rotational invariance and zero stress. That leaves the modes at the superlattice's own wavevectors as they were calculated.", "With so small a gap the electrons are smeared by 0.15 eV, as a metal's are, which can put some of them across it.", "The band gap in r²SCAN+U is too small for Born charges, so the LO–TO splitting is left out near Γ, and the top of each band of modes may be too low. So may the highest frequency, and any gap between the bands may be too wide or not be real.", "There are imaginary modes at 5 of the 5 wavevectors that were calculated. The lowest calculated mode is 159i cm⁻¹ at the zone-boundary point q = (0, 0, 1). It has 68% of its kinetic energy on O and 30% on Sb. O moves furthest. So the crystal would distort at 0 K, unless zero-point motion prevents it. Heat can make such a structure stable, which harmonic phonons can't show.", "The sums over the modes don't count as values, since they need every mode to be real. With every imaginary mode, which is 1.3% of all, taken as a real one of the same size, the sums over the zone give a mean frequency of 322 cm⁻¹, a zero-point energy of 59.9 meV per atom, and at 298 K an entropy of 21.5 and a heat capacity of 19.9 J/(K·mol of atoms).", "The forces are those of its calculated ferromagnetic order at 0 K.", "The dispersion's lines are in the reciprocal axes of the conventional cell, and run from Γ up to the wave that doubles the primitive cell. A point with * is interpolated, which is least sure for the lowest branches, and can make a real mode imaginary, or an imaginary one real. Without the LO–TO splitting, its longitudinal modes may be too low at ζ = 0, and any interpolated point is less sure.", "The remaining notes are on the crystal's structure and ground state.", "The magnetic order is undecided, since the lowest states are too close to rank with confidence.", "The gap depends on the order: in r²SCAN+U and on the same k-points, another state, with opposed spins and no net moment, has a gap that is 0.33 eV wider."]}, "run_times": {"this_property": ["Our DFT code, r²SCAN+U single point, 94 runs (spin-polarised): from 21 s (22 atoms, 128 k-points) to 2.8 min (44 atoms, 64 k-points) on 16 vCPUs (AMD EPYC), summing to 2.6 h.", "phonopy, phonon spectrum and thermal properties from given force constants (22 atoms): 3 s on 4 vCPUs (AMD EPYC).", "phonopy, phonon spectrum and thermal properties from given force constants (22 atoms): 6 s on 1 vCPU (Intel Xeon).", "phonopy, phonon density of states from given force constants (22 atoms): 2 s on 1 vCPU (Intel Xeon).", "phonopy, phonon dispersion from given force constants (22 atoms): 1 s on 1 vCPU (Intel Xeon).", "Together these used 41 vCPU-hours."]}}